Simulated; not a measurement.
{"formula": "LaPdPt2Ga2", "space_group": "Cmmm", "property": "orbital make-up of the electronic states", "method": {"name": "r²SCAN, with Löwdin's projections of the states", "program": "our DFT code", "known_error": "In our tests on 61 crystals, our DFT code and VASP agreed within 0.05 eV on a centre and 1 point on a share nine times in ten, but another choice of orbitals often changes a share by 10 to 60% of itself, and typically moves a centre by 0.1 eV, or by 0.3 for an early metal's d and 0.7 for a metal's p."}, "notes": ["Our DFT code projects the states on free atoms' orbitals, made orthogonal by Löwdin's method, and our own script averages over energy, so counts and shares are approximate.", "A shell's centre is the mean energy of the middle 80% of its filled states, over all its element's atoms, and its marks are the means around their 10% and 90% points. Its count includes its share of the bonds, so a formally empty shell has one too.", "Energies are from the Fermi level, and states are counted down to −12 eV, or −17 for La 5d, Ga 4s and Ga 4p. A shell may have gaps between its marks, so its centre is a mean and needn't be a level. Weight in a distant band can pull a mark far out, and the centre too.", "Densities of states are of both spins, and are converged to about 5%, except beside narrow peaks and in dips. Those at the Fermi level are averaged over about 0.1 eV, so beside a steep edge they take in its tail.", "The rest of the states lies in shells that aren't named, such as most elements' outer s, or in no orbital, as between the atoms. Most metals' empty p shells aren't projected on, so their neighbours' counts and shares take in part of that weight.", "The d shell of La is wide enough to take in part of the neighbours' states, so its weight in the filled states and at the Fermi level can be too high.", "The f shell of La is empty in the free atom, so its count is mixed in from other states, and its weight in the filled states and at the Fermi level depends much on the projection.", "These states are calculated without spin–orbit coupling, which would split Pt 5d."], "structure": {"cell": {"a": 5.626, "b": 9.774, "c": 3.994}, "sites": [["La", "2a", 0, 0, 0], ["Pd", "2c", 0.5, 0, 0.5], ["Pt", "4f", 0.25, 0.25, 0.5], ["Ga", "4i", 0, 0.3326, 0]], "relaxed_in": "r²SCAN", "starting_structure": "a calculated one from the Open Quantum Materials Database"}, "values": {"filled_shells": {"La 5d": {"electrons_per_atom": 2.0, "centre_eV": -3.13, "lower_mark_eV": -7.3, "upper_mark_eV": -0.3}, "La 4f": {"electrons_per_atom": 0.2, "centre_eV": -2.39, "lower_mark_eV": -5.2, "upper_mark_eV": -0.3}, "Pd 4d": {"electrons_per_atom": 9.2, "centre_eV": -3.71, "lower_mark_eV": -5.5, "upper_mark_eV": -2.2}, "Pt 5d": {"electrons_per_atom": 8.9, "centre_eV": -3.9, "lower_mark_eV": -5.9, "upper_mark_eV": -2.2}, "Ga 4s": {"electrons_per_atom": 1.1, "centre_eV": -7.42, "lower_mark_eV": -9.6, "upper_mark_eV": -2.2}, "Ga 4p": {"electrons_per_atom": 2.2, "centre_eV": -3.9, "lower_mark_eV": -7.2, "upper_mark_eV": -0.8}}, "states_at_the_fermi_level_per_eV_per_atom": 0.38, "mean_states_per_eV_per_atom_in_ranges_from_the_fermi_level": {"−1.5 to 0 eV": 0.37, "−0.3 to 0 eV": 0.36, "0 to 0.3 eV": 0.46, "0 to 1.5 eV": 0.64}, "shares_at_the_fermi_level_percent": {"La 5d": 27, "Ga 4p": 22, "Pt 5d": 17, "Pd 4d": 9, "Ga 4s": 3, "La 4f": 3, "the rest": 19}, "states_at_the_fermi_level_per_eV_per_atom_of_its_element": {"La 5d": 0.62, "La 4f": 0.074, "Pd 4d": 0.21, "Pt 5d": 0.19, "Ga 4s": 0.039, "Ga 4p": 0.25}}, "ground_state": {"method": "r²SCAN", "program": "our DFT code", "energy_above_hull_meV_per_atom": 40, "magnetic_order": "none"}, "notes_on_the_results": {"notes": ["Within 1.5 eV of the Fermi level the density of states, per eV and atom and averaged over about 0.1 eV, is highest (0.99) at +0.85 eV. It stays above half of that from +0.18 to +1.08 eV. Within 1.5 eV of the Fermi level it is lowest (0.32) at −0.85 eV.", "The remaining notes are on the crystal's structure and ground state.", "The crystal lies 40 meV per atom above another structure of this formula, one from Alexandria in space group P-3m1."]}, "run_times": {"this_property": ["Our DFT code, r²SCAN single point with density of states (6 atoms, 441 k-points, 3,332-point k-mesh for the density of states): 13 s on 16 vCPUs (AMD EPYC)."]}}